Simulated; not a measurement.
{"material": "MoAs", "space_group": "Pnma (62)", "method": "Plane-wave PAW DFT in our DFT code, on a perfect, fully ordered crystal, which may really be disordered, or stable only at another pressure or temperature. The main method, r²SCAN, relaxed it at 0 K within its space group, and searched its primitive cell for a lower electronic or magnetic state. Its Fermi surface is in r²SCAN, PBEsol, LAK (the meta-GGA of Lebeda, Aschebrock and Kümmel), HSE06 and r²SCAN with spin–orbit coupling, all from that structure and any moments, with no further search. Spin–orbit coupling is left out unless it's named. The interpolated bands were cut into sheets at a row of energies, for a thermal mean at 295 K, and Chambers's formula was summed over the electrons' semiclassical orbits on them, without magnetic breakdown. Except in any section on phonons, the scattering isn't calculated. Every state is assumed to have either the same mean free path λ or the same relaxation time, whose size then cancels from the weak-field Hall coefficient.", "definitions": "The Hall tensor R is that of E = (R B) × J, and is negative for electrons. Its mean is a third of its trace. The Hall density is 1/|eR|, from that mean, and counts the carriers only for a single round pocket. ρλ is the resistivity times an equal path, and its mean is that of the mean conductivity. The Hall mobility is the size of the mean R over the mean resistivity, so in an anisotropic metal it mixes directions. It's left out where the anisotropy is extreme, or puts it above the mobility for every choice of axes. The ballistic conductance is per area of the named plane. x lies along a, y in the plane of a and b, and z at right angles to both.", "tests": "Our tests, as shares of a Hall tensor's largest component (or of 0.5e-10 m³/C, if that is more), for assumed scattering: in the main method, finer meshes and sheets moved about 4,000 metals' tensors at 0 K by a median 0.3%, about one in 100 by over 10%, and the worst by 56%. Our own sum over the triangles stands in for the orbits where the usual sheets failed, where ρλ differs over tenfold between directions, or where the tensors at 0 and 295 K lie very far apart. In PBEsol, VASP with BoltzTraP2 repeated 131 cells of up to 8 atoms within a median 2.5% for equal paths and 5% for equal times, though a tenth were over about 20% off, and the worst 73%. The finer settings moved the mean transverse magnetoresistance at 100 T nm by a median 0.3% of itself and up to 20%, where it's over 0.001%. HSE06's k-mesh is twice as coarse as the others', and neither it nor the phonons' meshes were tested.", "lab_check": "Our Hall coefficients missed their lab check, which was fixed beforehand for equal paths. In 15 nonmagnetic compounds at room temperature, two of them silicides and none an aluminide, the main method's differed from the measured ones by a median 59%, with one sign wrong, and 5 of 14 elements' signs were wrong too. For equal times the compounds' differed by 57%, with no sign wrong. With the phonons' own scattering they differed by 39%, with no sign wrong, in the 14 that gave a value. Most of the measurements are of films or were read off figures, and three doubtful ones were left out. Other studies of three of our worst misses, which we looked for only afterwards, differ from those used by up to tenfold and lie nearer to ours, so these figures may overstate our errors up to twofold.", "series": ["The As–Mo system: Hall coefficients"], "doubts": ["Some of these results are doubtful; see the notes after them."], "with_the_phonons'_scattering": "Its phonons weren't calculated, so its stability is unchecked too.", "Hall_coefficient_at_295_K_for_assumed_scattering_1e-10_m3_C": {"r²SCAN": {"equal_mean_free_paths": {"field along a": -4.57, "field along b": -6.97, "field along c": 2.52, "mean": -3.01}, "equal_relaxation_times": {"field along a": -2.17, "field along b": -4.74, "field along c": 3.01, "mean": -1.3}}, "PBEsol": {"equal_mean_free_paths": {"field along a": -3.1, "field along b": -5.92, "field along c": 3.39, "mean": -1.88}, "equal_relaxation_times": {"field along a": -1.29, "field along b": -3.96, "field along c": 3.16, "mean": -0.696}}, "LAK": {"equal_mean_free_paths": {"field along a": -5.55, "field along b": -7.7, "field along c": 1.91, "mean": -3.78}, "equal_relaxation_times": {"field along a": -2.79, "field along b": -5.47, "field along c": 3.14, "mean": -1.71}}, "HSE06": {"equal_mean_free_paths": {"field along a": -4.84, "field along b": -8.53, "field along c": 1.94, "mean": -3.81}, "equal_relaxation_times": {"field along a": -2.03, "field along b": -6.24, "field along c": 3.43, "mean": -1.61}}, "r²SCAN with spin–orbit coupling": {"equal_mean_free_paths": {"field along a": -4.35, "field along b": -6.89, "field along c": 2.61, "mean": -2.88}, "equal_relaxation_times": {"field along a": -2.18, "field along b": -4.75, "field along c": 3.27, "mean": -1.22}}}, "its_mean_for_equal_paths": {"sign": "All 5 methods with a value have it negative, though they share that assumption.", "range_across_methods_1e-10_m3_C": 1.93, "as_percent_of_their_mean_size": 63.0}, "from_that_mean": {"r²SCAN": {"sign": "as of electrons", "Hall_density_1e22_per_cm3": 2.07, "Hall_density_per_atom": 0.337, "Hall_mobility_for_each_nm_of_path_cm2_V_s": 1.59}, "PBEsol": {"sign": "as of electrons", "Hall_density_1e22_per_cm3": 3.33, "Hall_density_per_atom": 0.541, "Hall_mobility_for_each_nm_of_path_cm2_V_s": 1.04}, "LAK": {"sign": "as of electrons", "Hall_density_1e22_per_cm3": 1.65, "Hall_density_per_atom": 0.268, "Hall_mobility_for_each_nm_of_path_cm2_V_s": 1.91}, "HSE06": {"sign": "as of electrons", "Hall_density_1e22_per_cm3": 1.64, "Hall_density_per_atom": 0.266, "Hall_mobility_for_each_nm_of_path_cm2_V_s": 1.81}, "r²SCAN with spin–orbit coupling": {"sign": "as of electrons", "Hall_density_1e22_per_cm3": 2.17, "Hall_density_per_atom": 0.353, "Hall_mobility_for_each_nm_of_path_cm2_V_s": 1.5}}, "by_band_in_r²SCAN_for_equal_paths": {"about": "The bands near the Fermi level, upwards in energy, but for those with next to no part. Two that a screw axis sticks together on a face of the zone count as one.", "bands": [{"percent_of_the_conductivity": 43.6, "part_of_the_mean_Hall_coefficient_1e-10_m3_C": 1.98}, {"percent_of_the_conductivity": 56.4, "part_of_the_mean_Hall_coefficient_1e-10_m3_C": -4.99}]}, "magnetoresistance": {"about": "The rise of the resistivity in a field, in % and to no finer than 0.001, for equal paths. It depends only on the field times the path. A mean is over fields and currents along x, y and z. These values have no lab check.", "transverse_mean": {"r²SCAN": {"100 T nm": 1.2, "1000 T nm": 29.0}, "PBEsol": {"100 T nm": 1.2, "1000 T nm": 30.0}, "LAK": {"100 T nm": 1.2, "1000 T nm": 29.0}, "HSE06": {"100 T nm": 1.0, "1000 T nm": 27.0}, "r²SCAN with spin–orbit coupling": {"100 T nm": 1.3, "1000 T nm": 29.0}}, "longitudinal_mean": {"r²SCAN": {"100 T nm": 0.66, "1000 T nm": 11.0}, "PBEsol": {"100 T nm": 0.73, "1000 T nm": 14.0}, "LAK": {"100 T nm": 0.59, "1000 T nm": 8.9}, "HSE06": {"100 T nm": 0.47, "1000 T nm": 7.0}, "r²SCAN with spin–orbit coupling": {"100 T nm": 0.57, "1000 T nm": 10.0}}, "in_r²SCAN_at_100_T_nm": {"field along x": {"current along x": 0.64, "current along y": 0.93, "current along z": 1.6}, "field along y": {"current along x": 1.1, "current along y": 0.64, "current along z": 1.2}, "field along z": {"current along x": 1.2, "current along y": 1.3, "current along z": 0.69}}}, "Fermi_surface": {"r²SCAN": {"rho_lambda_1e-16_ohm_m2": {"along a": 15.3, "along b": 17.5, "along c": 27.6, "mean": 18.9}, "mean_speed_1e5_m_s": 3.62, "ballistic_conductance_1e15_S_m2": {"(001)": 0.311, "(100)": 0.449, "(010)": 0.411, "(110)": 0.421, "(101)": 0.392, "(011)": 0.396, "(111)": 0.409}}, "PBEsol": {"rho_lambda_1e-16_ohm_m2": {"along a": 14.5, "along b": 16.8, "along c": 26.1, "mean": 18.0}, "mean_speed_1e5_m_s": 3.39, "ballistic_conductance_1e15_S_m2": {"(001)": 0.33, "(100)": 0.473, "(010)": 0.429, "(110)": 0.442, "(101)": 0.412, "(011)": 0.415, "(111)": 0.428}}, "LAK": {"rho_lambda_1e-16_ohm_m2": {"along a": 16.1, "along b": 18.3, "along c": 28.9, "mean": 19.8}, "mean_speed_1e5_m_s": 3.75, "ballistic_conductance_1e15_S_m2": {"(001)": 0.296, "(100)": 0.428, "(010)": 0.393, "(110)": 0.402, "(101)": 0.376, "(011)": 0.379, "(111)": 0.392}}, "HSE06": {"rho_lambda_1e-16_ohm_m2": {"along a": 16.8, "along b": 19.3, "along c": 31.8, "mean": 21.0}, "mean_speed_1e5_m_s": 4.53, "ballistic_conductance_1e15_S_m2": {"(001)": 0.272, "(100)": 0.407, "(010)": 0.37, "(110)": 0.38, "(101)": 0.354, "(011)": 0.358, "(111)": 0.37}}, "r²SCAN with spin–orbit coupling": {"rho_lambda_1e-16_ohm_m2": {"along a": 15.5, "along b": 17.7, "along c": 28.3, "mean": 19.2}, "mean_speed_1e5_m_s": 3.57, "ballistic_conductance_1e15_S_m2": {"(001)": 0.304, "(100)": 0.442, "(010)": 0.404, "(110)": 0.416, "(101)": 0.386, "(011)": 0.39, "(111)": 0.404}}}, "at_0_K": {"Hall_coefficient_1e-10_m3_C": {"r²SCAN": {"equal_mean_free_paths": {"field along a": -5.12, "field along b": -7.76, "field along c": 3.5, "mean": -3.13}, "equal_relaxation_times": {"field along a": -2.15, "field along b": -4.59, "field along c": 3.21, "mean": -1.18}}}, "largest_change_of_a_component_with_finer_meshes_and_sheets_in_r²SCAN": {"equal_mean_free_paths": {"1e-10_m3_C": 0.009, "percent_of_the_largest_component": 0.1}, "equal_relaxation_times": {"1e-10_m3_C": 0.009, "percent_of_the_largest_component": 0.2}}}, "copper_calculated_likewise": {"Hall_coefficient_at_295_K_1e-10_m3_C": {"with_the_phonons'_scattering": {"r²SCAN": -0.399, "PBEsol": -0.389, "RPBE": -0.477}, "equal_mean_free_paths": {"r²SCAN": -0.357, "PBEsol": -0.358, "LAK": -0.35, "HSE06": -0.375}, "equal_relaxation_times": {"r²SCAN": -0.452, "PBEsol": -0.453, "LAK": -0.444, "HSE06": -0.472}}, "transverse_magnetoresistance_at_100_T_nm_percent": {"r²SCAN": 0.027, "PBEsol": 0.027, "LAK": 0.027, "HSE06": 0.028}}, "structure_in_r²SCAN": {"conventional_cell": {"lengths_A": [6.0408, 3.3811, 6.3706], "angles_deg": [90.0, 90.0, 90.0]}, "primitive_vectors_A": [[6.0408, 0.0, 0.0], [0.0, 3.3811, 0.0], [0.0, 0.0, 6.3706]], "fractional_sites": [["Mo", 0.0141, 0.25, 0.1825], ["Mo", 0.4859, 0.75, 0.6825], ["Mo", 0.9859, 0.75, 0.8175], ["Mo", 0.5141, 0.25, 0.3175], ["As", 0.1893, 0.25, 0.5699], ["As", 0.3107, 0.75, 0.0699], ["As", 0.8107, 0.75, 0.4301], ["As", 0.6893, 0.25, 0.9301]]}, "notes_on_the_results": {"doubts": ["In HSE06 the program warned of a possible lower state, with a gap or unpaired spins, though true metals can get that warning too. None was searched for."]}, "run_times": ["r²SCAN relaxation of the crystal, with a search for lower electronic states, in our DFT code (8 atoms): 90 s on 32 vCPUs (AMD EPYC).", "r²SCAN Fermi sheets at 295 K, with their orbits in a magnetic field, in our DFT code (8 atoms): 111 s on 16 vCPUs (AMD EPYC).", "r²SCAN Fermi sheets at 0 K, with their orbits in a magnetic field, in our DFT code, 2 runs (8 atoms): 43 to 47 s each on 16 vCPUs (AMD EPYC, Intel Xeon).", "PBEsol Fermi sheets at 295 K, with their orbits in a magnetic field, in our DFT code (8 atoms): 76 s on 16 vCPUs (AMD EPYC).", "LAK Fermi sheets at 295 K, with their orbits in a magnetic field, in our DFT code (8 atoms): 68 s on 16 vCPUs (AMD EPYC).", "HSE06 Fermi sheets at 295 K, with their orbits in a magnetic field, in our DFT code (8 atoms): 99 s on 16 vCPUs (Intel Xeon).", "r²SCAN with spin–orbit coupling Fermi sheets at 295 K, with their orbits in a magnetic field, in our DFT code (8 atoms): 160 s on 16 vCPUs (Intel Xeon)."]}